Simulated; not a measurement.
{"material": "amorphous Ge₇Te₈₇Se₆", "family": "infrared chalcogenide glasses", "design": {"base": "Te", "second": "Se", "second_percent": 6, "third": "Ge", "third_percent": 7, "fourth": null, "fourth_percent": 0}, "nominal_atomic_percent": {"Ge": 7.0, "Se": 6.0, "Te": 87.0}, "method": "One cell of this glass, which learned potentials quenched from the melt and DFT then relaxed. One cell's values scatter about the glass's. The melts were cooled under a load, which was chosen to bring six trial glasses near their measured densities. So fast a quench leaves more disorder than a real glass has, and the composition may really crystallise or unmix. VASP then calculated the cells in r²SCAN+rVV10 at one k-point, without spin. A cell counts as relaxed if no force is over 0.15 eV/Å. A learned potential proposes how the ions follow a strain or a field, and directions in which it slides are pinned. That can leave one cell's modulus a fifth too high. The moduli are Voigt's averages, an upper bound. Neighbours are counted within 0.4 Å of the sum of their covalent radii but not across four-membered rings, and their means are over the atoms. The mean bond length averages each kind of bond's median. The formation energy is from the elements' crystals and molecules, whose runs had their own cutoff and k-meshes, with no correction. The electrons' responses are plain r²SCAN's. The spectrum is of independent electrons on a finer mesh, with the empty bands raised by HSE06's shift. Tauc's line is fitted where α is 100,000 to 400,000 per cm. The index is at 1550 nm, from that spectrum alone. The index leaves out the defects' absorption, below the Tauc gap or under 0.25 eV in r²SCAN. A nearly gapless cell's index can be a fifth from the others'.", "check_against_measurements": {"summary": "Against measurements on chalcogenide films and glasses, this method's mean error, and its root-mean-square error in a change, were: density 3% low and 4% (32 cases, and 1 with no value); Young's modulus 14% low and 20% (32 cases); index 7% high and 11% (18 cases); dielectric constant κ 4% high and 24% (8 cases, and 2 with no value); Tauc gap 22% low and 29% (27 cases). Over amorphous materials of all sorts, they were 1% high and 2% for 50 bond lengths, and 1% high and 13% for 53 coordination numbers. Between like materials the Tauc gap did no better than predicting no change. There were too few cases to judge dielectric constant κ. No formation energy or thermal conductivity was compared.", "properties": {"density": {"bar": "met", "least_change_taken_as_resolved": "10%"}, "Young's modulus": {"bar": "missed, with an error in a change of 20%, against a bar of 13% and 44% for predicting no change", "least_change_taken_as_resolved": "22%"}, "refractive index": {"bar": "missed, with an error in a change of 11%, against a bar of 3.5% and 22% for predicting no change", "least_change_taken_as_resolved": "13%"}, "mean bond length": {"bar": "missed, with an error in a change of 2.7% among films, against a bar of 2% and 22% for predicting no change", "least_change_taken_as_resolved": "4%"}, "mean coordination number": {"bar": "missed, with an error in a change of 13% (15% among films), against a bar of 10% and 69% for predicting no change", "least_change_taken_as_resolved": "17%"}}, "failed": {"Tauc gap, between like materials": "an error in a change of 29%, against a bar of 9% and 24% for predicting no change"}}, "atoms_in_the_cell": {"Ge": 7, "Se": 6, "Te": 87}, "density_g_per_cm3": 5.612, "youngs_modulus_gpa": 21.429, "mean_coordination": 2.34, "mean_bond_length_angstrom": 2.778, "formation_energy_ev_per_atom": 0.092, "bulk_modulus_gpa": 15.87, "shear_modulus_gpa": 8.404, "failures": [], "structure_from_the_learned_potential": {"cubic_cell_side_angstrom": 15.135, "positions_angstrom": {"Ge": [[13.438, 13.737, 11.781], [8.224, 10.767, 2.892], [12.214, 10.871, 4.038], [13.122, 5.636, 15.105], [12.757, 13.049, 0.25], [10.448, 11.858, 2.604], [14.39, 11.313, 1.06]], "Se": [[14.821, 7.151, 0.713], [13.294, 11.43, 12.262], [0.542, 14.321, 11.189], [9.671, 0.308, 1.67], [14.389, 11.655, 3.422], [12.913, 14.851, 13.862]], "Te": [[5.685, 3.673, 11.302], [8.606, 6.224, 4.306], [3.323, 1.976, 0.028], [3.767, 12.801, 13.257], [9.18, 3.533, 4.359], [8.762, 9.555, 5.157], [7.905, 0.81, 9.826], [13.676, 1.917, 2.063], [2.869, 10.621, 4.408], [10.764, 11.332, 15.071], [3.668, 14.693, 5.633], [3.186, 4.669, 11.983], [14.14, 11.139, 9.532], [11.917, 8.264, 3.919], [9.01, 6.843, 8.158], [9.263, 3.26, 10.081], [7.756, 9.195, 0.881], [8.194, 12.68, 9.158], [1.419, 11.79, 10.834], [7.123, 4.222, 13.636], [7.215, 0.876, 7.087], [5.711, 6.806, 10.401], [13.972, 7.333, 9.613], [2.21, 2.102, 11.838], [7.646, 7.185, 12.408], [4.861, 3.507, 4.488], [10.614, 2.381, 14.571], [1.549, 8.013, 13.092], [5.711, 11.097, 14.555], [13.2, 4.499, 5.612], [13.219, 1.435, 8.43], [6.096, 6.145, 5.828], [6.546, 12.775, 3.165], [1.82, 2.111, 9.063], [1.926, 4.361, 0.419], [1.136, 0.344, 14.679], [13.789, 7.975, 12.248], [6.682, 1.455, 14.252], [4.828, 9.335, 2.979], [4.408, 14.505, 9.67], [9.599, 6.473, 1.169], [0.583, 4.918, 6.886], [12.291, 7.781, 6.616], [5.937, 13.205, 11.566], [9.015, 0.579, 13.063], [0.102, 7.779, 3.772], [11.712, 14.247, 2.488], [8.307, 9.829, 9.213], [11.136, 6.93, 13.918], [11.25, 3.508, 8.049], [2.292, 6.081, 4.19], [15.033, 4.717, 9.586], [0.013, 8.492, 6.522], [9.39, 12.797, 5.534], [10.574, 10.038, 10.926], [9.898, 12.662, 11.525], [3.641, 6.009, 7.868], [12.898, 9.262, 0.375], [6.164, 9.469, 6.502], [4.965, 9.524, 10.545], [1.686, 11.021, 0.216], [2.783, 12.712, 2.123], [4.481, 8.161, 13.93], [7.554, 4.434, 7.766], [15.132, 11.484, 6.786], [14.288, 3.827, 13.628], [6.082, 12.28, 6.867], [9.969, 6.565, 10.729], [4.487, 0.86, 3.421], [3.134, 9.05, 6.923], [13.136, 1.766, 4.83], [7.914, 2.602, 2.023], [0.643, 14.765, 2.13], [11.636, 4.55, 1.842], [5.735, 4.364, 2.01], [9.716, 0.421, 6.042], [7.157, 13.274, 0.525], [0.965, 0.491, 5.474], [0.838, 3.943, 2.922], [3.631, 12.167, 8.389], [2.273, 8.781, 10.429], [4.259, 3.234, 8.337], [11.938, 3.314, 12.277], [0.212, 14.303, 7.731], [11.674, 14.58, 9.967], [12.028, 12.019, 6.367], [3.651, 7.388, 1.368]]}}, "structure_relaxed_by_dft": {"cubic_cell_side_angstrom": 15.291, "positions_angstrom": {"Ge": [[13.428, 13.91, 12.023], [8.337, 10.842, 2.83], [12.367, 10.997, 4.182], [13.433, 5.848, 14.886], [12.87, 13.29, 0.416], [10.597, 11.887, 2.633], [14.529, 11.55, 1.274]], "Se": [[15.268, 7.159, 0.323], [13.402, 11.576, 12.465], [0.278, 14.699, 11.362], [9.557, 0.482, 2.022], [14.557, 11.837, 3.653], [12.891, 15.026, 14.091]], "Te": [[6.362, 3.886, 12.425], [8.857, 6.193, 4.445], [3.305, 2.203, 0.341], [3.881, 13.445, 13.637], [9.186, 3.474, 4.092], [8.981, 9.514, 5.007], [6.38, 0.549, 9.331], [13.811, 1.968, 2.208], [3.141, 10.926, 4.196], [11.057, 11.338, 0.007], [3.62, 14.578, 5.508], [3.656, 4.705, 12.545], [14.584, 11.332, 9.601], [12.195, 8.374, 4.053], [8.207, 6.64, 8.381], [9.381, 2.794, 9.768], [7.942, 9.475, 0.69], [8.007, 12.549, 9.302], [1.49, 12.271, 11.072], [7.97, 5.506, 14.567], [7.17, 0.778, 6.609], [5.541, 6.803, 10.213], [12.874, 6.023, 9.733], [2.656, 2.157, 12.149], [7.798, 7.606, 12.701], [4.823, 3.244, 4.498], [10.609, 2.363, 14.946], [1.535, 8.076, 12.948], [5.919, 11.747, 14.728], [13.511, 4.438, 5.744], [13.311, 1.198, 8.153], [6.309, 6.26, 5.686], [6.786, 12.949, 3.154], [2.202, 2.221, 9.398], [1.676, 4.543, 0.414], [1.266, 0.449, 14.952], [13.716, 8.024, 11.603], [6.399, 1.508, 13.974], [4.887, 9.43, 2.718], [4.113, 14.297, 9.673], [9.923, 6.91, 0.992], [0.599, 4.731, 7.108], [12.573, 7.628, 6.68], [5.686, 12.787, 11.606], [8.944, 0.775, 13.245], [0.541, 8.015, 4.101], [11.606, 14.359, 2.613], [8.509, 9.852, 9.809], [11.721, 7.375, 13.549], [11.538, 3.528, 8.014], [2.463, 6.01, 4.324], [15.24, 4.436, 9.819], [0.196, 8.475, 6.781], [9.482, 12.764, 5.646], [11.061, 10.555, 11.254], [9.86, 12.995, 11.871], [3.953, 6.042, 8.076], [13.22, 9.455, 0.344], [6.393, 9.28, 6.272], [5.348, 9.674, 10.747], [1.573, 11.241, 0.281], [2.83, 12.918, 2.079], [4.2, 8.311, 13.999], [7.788, 3.916, 7.807], [0.07, 11.609, 6.893], [14.189, 3.795, 13.452], [6.315, 12.153, 6.913], [9.683, 6.651, 10.813], [4.398, 0.704, 3.315], [3.327, 9.112, 6.786], [13.317, 1.53, 5.166], [7.895, 3.078, 1.637], [0.358, 15.088, 2.187], [11.89, 4.881, 1.502], [5.508, 4.487, 2.157], [9.795, 0.079, 6.705], [7.605, 13.766, 0.615], [0.983, 0.523, 5.452], [0.704, 4.073, 2.967], [3.731, 11.71, 7.918], [2.49, 9.339, 10.559], [4.714, 3.28, 8.661], [11.593, 3.573, 12.585], [0.328, 14.454, 7.731], [11.591, 14.586, 10.255], [12.081, 12.036, 6.563], [3.555, 7.464, 1.293]]}}, "run_times": ["melt and quench on a learned NEP in LAMMPS, and an anneal on PET-MAD-S 1.6, 6 runs (100 atoms): 640 to 907 s each on 4 vCPUs (AMD EPYC, Intel Xeon).", "r²SCAN+rVV10 relaxation in VASP, 6 runs (100 atoms): 1,234 to 3,375 s each on 16 vCPUs (AMD EPYC, Intel Xeon).", "a step, with no result, 4 runs: 105 to 169 s each on 16 vCPUs (AMD EPYC).", "r²SCAN+rVV10 elastic constants in VASP, 6 runs (100 atoms): 1,342 to 2,539 s each on 16 vCPUs (AMD EPYC, Intel Xeon).", "HSE06 levels in VASP, 4 runs (100 atoms): 200 to 333 s each on 16 vCPUs (AMD EPYC, Intel Xeon).", "r²SCAN optical spectrum in VASP, 4 runs (100 atoms): 695 to 965 s each on 16 vCPUs (AMD EPYC)."]}